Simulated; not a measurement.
{"formula": "C4H14N2O10S2V", "space_group": "P-1", "property": "magnetic ground state among collinear orders", "method": {"name": "r²SCAN+U+rVV10 (U = 1 eV on V)", "program": "dft", "known_error": "On oxides and halides with a U in our tests, it told rightly whether a magnet has a net moment or is an antiferromagnet in 158 of 184, missed measured ordered moments by 0.3 μB on average, and gave an order to 10 of 11 that really have none. Its competing phases and elements may have used one too. Put on one zero, their energies agreed within 0.13 meV per atom in nine of ten, but about one magnetic run in fifty ended in another state."}, "notes": ["The moments are spins alone, and a site's is that within a sphere whose radius is about 0.4 of its atom's shortest bond.", "A label such as O10 counts that element's sites, in the structure's order.", "A U can give moments to a compound with one d electron that really has none, as it does the metal SrVO₃, and VO₂, whose ions really pair."], "caution": "Some of these results are doubtful; see the notes after them.", "structure": {"cell": {"a": 6.217, "b": 6.961, "c": 15.356, "alpha": 90.02, "beta": 91.25, "gamma": 115.89}, "sites": [["N", "2i", 0.0177, 0.1229, 0.0771], ["N", "2i", 0.1577, 0.5675, 0.5747], ["H", "2i", -0.0021, 0.7572, 0.3928], ["H", "2i", 0.0183, 0.2571, 0.1063], ["H", "2i", 0.0291, 0.0241, 0.1254], ["H", "2i", 0.0613, 0.601, 0.6211], ["H", "2i", 0.1558, 0.307, 0.5071], ["H", "2i", 0.2256, 0.8705, 0.0173], ["H", "2i", 0.2269, 0.303, 0.9748], ["H", "2i", 0.2805, 0.8749, 0.5222], ["H", "2i", 0.2457, 0.0521, 0.6977], ["H", "2i", 0.3197, 0.5922, 0.6035], ["H", "2i", 0.3232, 0.6844, 0.4564], ["H", "2i", 0.3567, 0.0341, 0.9254], ["H", "2i", 0.3892, 0.252, 0.0607], ["H", "2i", 0.5074, 0.0592, 0.6994], ["V", "2i", 0.4422, 0.5717, 0.2324], ["C", "2i", 0.034, 0.3375, 0.5487], ["C", "2i", 0.1994, 0.7109, 0.4985], ["C", "2i", 0.2139, 0.9867, 0.9722], ["C", "2i", 0.2275, 0.1823, 0.0198], ["O", "2i", 0.0051, 0.11, 0.3566], ["O", "2i", 0.0683, 0.7999, 0.1617], ["O", "2i", 0.1348, 0.5842, 0.8633], ["O", "2i", 0.1278, 0.5626, 0.2647], ["O", "2i", 0.2417, 0.4242, 0.7407], ["O", "2i", 0.2824, 0.2459, 0.2364], ["O", "2i", 0.3699, 0.0646, 0.3588], ["O", "2i", 0.3904, 0.4192, 0.3738], ["O", "2i", 0.4115, 0.1312, 0.7203], ["O", "2i", 0.4368, 0.5948, 0.1298], ["S", "2i", 0.045, 0.4104, 0.7996], ["S", "2i", 0.2574, 0.2024, 0.3325]], "relaxed_in": "r²SCAN+U+rVV10 (U = 1 eV on V)", "starting_structure": "a measured one from the Crystallography Open Database"}, "values": {"magnetic_order": "ferromagnetic", "kind_of_order_is_decided_in_this_method": false, "net_moment_μB_per_formula_unit": 1.0, "magnetisation_T": 0.039, "site_moments_μB": {"V": 0.71, "O10": -0.13}, "list_of_orders": [{"order": "spins opposed in all of the V–V pairs at 6.22 Å, none at 7.30 Å and none at 8.33 Å", "energy_meV_per_magnetic_atom": -0.6}, {"order": "spins opposed in all of the V–V pairs at 6.22 Å, none at 7.30 Å and all at 8.33 Å", "energy_meV_per_magnetic_atom": -0.6}, {"order": "spins opposed in all of the V–V pairs at 6.22 Å, all at 7.30 Å and none at 8.33 Å", "energy_meV_per_magnetic_atom": -0.6}, {"order": "spins opposed in all of the V–V pairs at 6.22 Å, all at 7.30 Å and all at 8.33 Å", "energy_meV_per_magnetic_atom": -0.6}, {"order": "parallel spins", "energy_meV_per_magnetic_atom": 0}]}, "ground_state": {"method": "r²SCAN+U+rVV10", "program": "dft", "energy_above_hull_meV_per_atom": 114}, "notes_on_the_results": {"notes": ["By their coarse meshes of k-points, the list's energies can be several meV off.", "The lowest orders that were compared lie within 1 meV per magnetic atom of each other, so in this method the crystal would order only below about 10 K, if at all, unless other pairs of spins couple more strongly.", "The magnetic order is undecided, since the lowest states are too close to rank with confidence. One of them has opposed spins and no net moment, and the values are for another.", "No state is clearly lower than this one, of those found from 17 collinear starts. The list's distances and energies, per V, are from rougher runs with fewer k-points, on the structure relaxed from parallel spins. With the full k-points, and relaxed only where that promised a gain, the best other state lies 0.6 meV per V lower. That is so slight that parallel spins are shown by convention. The gap depends on the order: in r²SCAN+U+rVV10 and on the same k-points, another state, with opposed spins and no net moment, has a gap that is 0.17 eV wider. The list leaves out further states, from 0.0 up.", "The electrons with a U may settle in several states, and this is the lowest that a search found in this cell."]}}